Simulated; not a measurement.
{"formula": "C6H6O4", "space_group": "P2_1/m", "property": "band gap", "method": {"name": "HSE06, without phonons or spin–orbit coupling, but for the values that name the coupling", "program": "dft", "known_error": "In our tests on crystals of molecules or rare-gas atoms, HSE06's gap was 2 to 4.6 eV narrower than our G₀W₀'s and 3.8 narrower than one measured band gap, though 0.3 above one edge of absorption."}, "notes": ["Coordinates of k are in the reciprocal axes of the conventional cell."], "caution": "The crystal's structure or ground state is in some doubt; see the notes after the results.", "structure": {"cell": {"a": 6.326, "b": 5.975, "c": 7.511, "beta": 91.73}, "sites": [["C", "2e", 0.0693, 0.25, 0.1972], ["C", "2e", 0.6952, 0.25, 0.4648], ["C", "2e", 0.7681, 0.25, 0.009], ["C", "2e", 0.835, 0.25, 0.1996], ["C", "4f", 0.2646, 0.5696, 0.6762], ["H", "2e", 0.5394, 0.25, 0.5219], ["H", "2e", 0.815, 0.25, 0.5721], ["H", "4f", 0.1588, 0.0673, 0.6392], ["H", "4f", 0.4088, 0.5055, 0.7406], ["O", "2e", 0.1346, 0.25, 0.023], ["O", "2e", 0.2019, 0.25, 0.3143], ["O", "2e", 0.5982, 0.25, 0.9356], ["O", "2e", 0.9455, 0.25, 0.9046]], "relaxed_in": "r²SCAN+rVV10", "starting_structure": "a measured one from the Crystallography Open Database"}, "values": {"band_gap_eV": 5.74, "gap_type": "direct", "valence_top_at": "zone-boundary point k = (0.5, 0, 0)", "conduction_bottom_at": "zone-boundary point k = (0.5, 0, 0)", "least_direct_gap_eV": 5.74, "band_gap_with_spin_orbit_eV": 5.74}, "ground_state": {"method": "r²SCAN+rVV10", "program": "dft", "energy_above_hull_meV_per_atom": 415, "band_gap_eV": 4.33, "magnetic_order": "none"}, "notes_on_the_results": {"notes": ["Spin–orbit coupling doesn't change the gap in r²SCAN on this structure, and so is taken not to change HSE06's.", "The remaining notes are on the crystal's structure and ground state.", "Its volume ends 6% smaller than in the measured structure from which it began. The calculation leaves out thermal and zero-point expansion.", "Another structure of this formula, a measured one (COD 1515926) in space group P2_1, made of separate C₆H₆O₄ molecules whose atoms are bonded differently, lies 147 meV per atom below the crystal."]}, "run_times": {"this_property": ["HSE06 single point with band energies (32 atoms, 24 k-points, bands at 2 k-points): 70 s on 16 vCPUs (Intel Xeon).", "r²SCAN single point (32 atoms, 36 k-points): 10 s on 4 vCPUs (Intel Xeon).", "r²SCAN single point (32 atoms, 150 k-points): 11 s on 16 vCPUs (AMD EPYC).", "r²SCAN single point with band energies, 3 runs (32 atoms, 36 k-points): from 6 s (bands at 15 k-points) to 12 s (bands at 97 k-points) on 16 vCPUs, summing to 26 s.", "r²SCAN+SOC single point with band energies (32 atoms, 36 k-points, with a search for the band edges): 5.4 min on 16 vCPUs (AMD EPYC).", "Together these used 1.9 vCPU-hours.", "Of these, the runs added for a study of the band edges with spin–orbit coupling used 97 vCPU-minutes."]}}